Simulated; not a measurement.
{"series": "Binding of CN⁻, to give Ag(I) with n × cyanide, at a net charge of +1 − n", "what_changes": "the number of ligands, n", "about": "These values are gathered from the members' own records, and the series may have further members that aren't given here. A pair of members is compared in the methods that have both. The methods disagree on it if two put it in opposite orders, each by more than any stated margin, and it's otherwise too close to tell if one is within that margin. Signs are counted likewise. A percentage is null where the mean size is within the margin. Agreement between methods doesn't show that they're right.", "quantities": [{"quantity": "log₁₀ K of binding, with 12 outer waters", "methods_and_checks": ["Single points in def2-TZVPD and SMD water, with any CCSD(T) in a local approximation (DLPNO) and near its basis limit, on B3LYP-D4's structures and vibrations of the lowest forms that a learned potential proposed, at 25 °C. Any CCSD(T) has ωB97M-V's outer waters. All methods share their arrangements, which scatter by about 6 kJ/mol a solute, so small differences between members may be chance. Against 553 binding constants that were measured, or follow from measured constants, ωB97M-V's values with 12 outer waters were 2.5 powers of ten off on average (50% of their mean size), with a mean error of +1.8. The other methods' average misses were: PBE0-D3(BJ) 3.3, r²SCAN-D4 2.9, CCSD(T) 2.5 (on 131). Between like-charged cases that differ only in the ion or the ligand, the 2741 changes were off by 67% of their measured mean size, and 92% of the 1754 of a power of ten or more had the right sign. Within one oxidation state, the 2708 changes were off by 67% of their measured mean size, and 92% of the 1736 of a power of ten or more had the right sign. The check of ωB97M-V, whose marks were 2 powers of ten, 50% and 85%, was missed."], "members": [{"member": "n = 1", "note": "[Ag(H₂O)₄]⁺ + CN⁻ ⇌ [Ag(CN)(H₂O)] + 3 H₂O. Its record lists a doubt.", "ωB97M-V": 10.3, "PBE0-D3(BJ)": 13.1, "r²SCAN-D4": 14.1}, {"member": "n = 2", "note": "[Ag(CN)(H₂O)] + CN⁻ ⇌ [Ag(CN)₂]⁻ + H₂O.", "ωB97M-V": 10.0, "PBE0-D3(BJ)": 11.1, "r²SCAN-D4": 10.1}, {"member": "n = 3", "note": "[Ag(CN)₂]⁻ + CN⁻ ⇌ [Ag(CN)₃]²⁻.", "ωB97M-V": 3.9, "PBE0-D3(BJ)": 3.1, "r²SCAN-D4": 3.7, "CCSD(T)": 2.7}, {"member": "n = 4", "note": "[Ag(CN)₃]²⁻ + CN⁻ ⇌ [Ag(CN)₄]³⁻.", "ωB97M-V": -2.1, "PBE0-D3(BJ)": -4.9, "r²SCAN-D4": -4.5}], "agreement": {"margin": 0.5, "all methods": {"on_each_member's_sign": {"agree": 4, "disagree": 0}, "on_each_pair's_order": {"agree": 5, "disagree": 0, "too_close_to_tell": 1}}, "PBE0-D3(BJ) against ωB97M-V": {"on_each_member's_sign": {"agree": 4, "disagree": 0}, "on_each_pair's_order": {"agree": 5, "disagree": 0, "too_close_to_tell": 1}, "mean_difference": 0.075, "mean_absolute_difference_as_percent_of_the_mean_size": 28.5, "mean_absolute_difference_in_changes_between_members_as_percent_of_their_mean_size": 43.2}, "r²SCAN-D4 against ωB97M-V": {"on_each_member's_sign": {"agree": 4, "disagree": 0}, "on_each_pair's_order": {"agree": 5, "disagree": 0, "too_close_to_tell": 1}, "mean_difference": 0.325, "mean_absolute_difference_as_percent_of_the_mean_size": 24.7, "mean_absolute_difference_in_changes_between_members_as_percent_of_their_mean_size": 43.6}}}, {"quantity": "log₁₀ K of binding, with no outer waters", "methods_and_checks": ["Single points in def2-TZVPD and SMD water, with any CCSD(T) in a local approximation (DLPNO) and near its basis limit, on B3LYP-D4's structures and vibrations of the lowest forms that a learned potential proposed, at 25 °C. Each species' form was chosen by ωB97M-V, allowing for outer waters, and so needn't be its lowest without them, or in another method. Against 553 binding constants that were measured, or follow from measured constants, ωB97M-V's values with no outer waters were 9.3 powers of ten off on average (185% of their mean size), with a mean error of +9.3. The other methods' average misses were: PBE0-D3(BJ) 10.0, r²SCAN-D4 10.1, LC-ωPBE-D3(BJ) 10.4, CCSD(T) 9.1 (on 188). Between like-charged cases that differ only in the ion or the ligand, the 2741 changes were off by 121% of their measured mean size, and 93% of the 1754 of a power of ten or more had the right sign. Within one oxidation state, the 2708 changes were off by 120% of their measured mean size, and 93% of the 1736 of a power of ten or more had the right sign. The check of ωB97M-V, whose marks were 2 powers of ten, 50% and 85%, was missed."], "members": [{"member": "n = 1", "note": "[Ag(H₂O)₅]⁺ + CN⁻ ⇌ [Ag(CN)(H₂O)₂] + 3 H₂O. Its record lists a doubt.", "ωB97M-V": 17.9, "PBE0-D3(BJ)": 21.1, "r²SCAN-D4": 21.0, "LC-ωPBE-D3(BJ)": 20.7, "CCSD(T)": 21.6}, {"member": "n = 2", "note": "[Ag(CN)(H₂O)₂] + CN⁻ ⇌ [Ag(CN)₂]⁻ + 2 H₂O.", "ωB97M-V": 15.9, "PBE0-D3(BJ)": 18.5, "r²SCAN-D4": 17.7, "LC-ωPBE-D3(BJ)": 18.1, "CCSD(T)": 17.8}, {"member": "n = 3", "note": "[Ag(CN)₂]⁻ + CN⁻ ⇌ [Ag(CN)₃]²⁻.", "ωB97M-V": 1.6, "PBE0-D3(BJ)": 1.3, "r²SCAN-D4": 1.7, "LC-ωPBE-D3(BJ)": 2.3, "CCSD(T)": 0.5}, {"member": "n = 4", "note": "[Ag(CN)₃]²⁻ + CN⁻ ⇌ [Ag(CN)₄]³⁻.", "ωB97M-V": -1.6, "PBE0-D3(BJ)": -2.0, "r²SCAN-D4": -1.4, "LC-ωPBE-D3(BJ)": -1.4}], "agreement": {"margin": 0.5, "all methods": {"on_each_member's_sign": {"agree": 3, "disagree": 0, "too_close_to_tell": 1}, "on_each_pair's_order": {"agree": 6, "disagree": 0}}, "PBE0-D3(BJ) against ωB97M-V": {"on_each_member's_sign": {"agree": 4, "disagree": 0}, "on_each_pair's_order": {"agree": 6, "disagree": 0}, "mean_difference": 1.28, "mean_absolute_difference_as_percent_of_the_mean_size": 17.6, "mean_absolute_difference_in_changes_between_members_as_percent_of_their_mean_size": 18.8}, "r²SCAN-D4 against ωB97M-V": {"on_each_member's_sign": {"agree": 4, "disagree": 0}, "on_each_pair's_order": {"agree": 6, "disagree": 0}, "mean_difference": 1.3, "mean_absolute_difference_as_percent_of_the_mean_size": 14.1, "mean_absolute_difference_in_changes_between_members_as_percent_of_their_mean_size": 14.6}, "LC-ωPBE-D3(BJ) against ωB97M-V": {"on_each_member's_sign": {"agree": 4, "disagree": 0}, "on_each_pair's_order": {"agree": 6, "disagree": 0}, "mean_difference": 1.48, "mean_absolute_difference_as_percent_of_the_mean_size": 15.9, "mean_absolute_difference_in_changes_between_members_as_percent_of_their_mean_size": 12.8}, "CCSD(T) against ωB97M-V": {"on_each_member's_sign": {"agree": 2, "disagree": 0, "too_close_to_tell": 1}, "on_each_pair's_order": {"agree": 3, "disagree": 0}, "mean_difference": 1.5, "mean_absolute_difference_as_percent_of_the_mean_size": 18.9, "mean_absolute_difference_in_changes_between_members_as_percent_of_their_mean_size": 29.4}}}, {"quantity": "the product's shortest bond from the centre to that ligand, in Å", "methods_and_checks": ["B3LYP-D4 in C-PCM water, with no outer waters. Each species' form was chosen by ωB97M-V, allowing for outer waters, and so needn't be its lowest without them, or in another method."], "members": [{"member": "n = 1", "note": "In [Ag(CN)(H₂O)₂].", "B3LYP-D4": 2.045}, {"member": "n = 2", "note": "In [Ag(CN)₂]⁻.", "B3LYP-D4": 2.062}, {"member": "n = 3", "note": "In [Ag(CN)₃]²⁻.", "B3LYP-D4": 2.177}, {"member": "n = 4", "note": "In [Ag(CN)₄]³⁻.", "B3LYP-D4": 2.258}]}]}